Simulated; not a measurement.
{"formula": "CaTiO3", "space_group": "Cmcm", "property": "point defect", "of": {"defect": "Ti vacancy"}, "method": {"name": "r²SCAN supercell at one k-point, searched from several starting structures in PBEsol, corrected for its size, and set against HSE06's band edges", "program": "VASP 6.6.1, with our DFT code for the band edges and the permittivity, and pydefect 0.10.1 for the correction"}, "notes": ["Charges from +4 to −4 were calculated, in a supercell of 80 atoms whose images lie 10.8 Å apart. There, at one mean-value k-point, away from Γ, VASP relaxed 78 defect structures with PBEsol, and then, with r²SCAN, the best at each charge that the defect held. A relaxation stops, often at its first step in the second functional, once it is predicted to gain under 4 meV more in the first or 8 meV in the second, and that gain is counted. One that runs out of steps may have up to 50 meV left. The size correction (after Kumagai and Oba) uses a static permittivity taken as over 200. In our DFT code's perturbation theory with r²SCAN a polar vibration is imaginary, at 82i cm⁻¹, so the crystal has no static permittivity of its own, and that vibration is taken as real and very soft.", "Each charge's spin was chosen at a k-point that splits degenerate levels, and in PBEsol unless another came close there, so a higher one may be the true one. Only the nearest neighbours are listed, so longer bonds may be left out.", "The remaining notes are on the crystal's structure and ground state.", "A real form can lie above another if it is made at high pressure or temperature. DFT can also misrank two forms, as r²SCAN puts rutile above anatase, and hcp Co above bcc.", "The gap in r²SCAN is typically 20 to 30% too narrow, by our tests."], "caution": "Some of these results are doubtful; see the notes after them.", "values": {"stable_charges": null, "transition_levels": null, "formation_energy_with_fermi_level_at_valence_band_top_eV": null, "formation_energy_with_fermi_level_in_mid_gap_eV": null}, "structure": {"cell": {"a": 7.599, "b": 7.675, "c": 7.668}, "sites": [["Ca", "4c", 0, 0.0097, 0.25], ["Ca", "4c", 0, 0.5148, 0.25], ["Ti", "8d", 0.25, 0.25, 0], ["O", "8e", 0.2052, 0, 0], ["O", "8f", 0, 0.2919, 0.0438], ["O", "8g", 0.2048, 0.745, 0.25]], "relaxed_in": "r²SCAN", "starting_structure": "a calculated one from the Materials Project"}, "ground_state": {"method": "r²SCAN", "program": "our DFT code", "energy_above_hull_meV_per_atom": 12, "magnetic_order": "none"}, "notes_on_the_results": {"notes": ["By its imaginary polar vibration the perfect crystal would distort at 0 K, and these numbers are for the undistorted form.", "The band edges are HSE06's, by our DFT code, 3.7 eV apart. Aligned by the mean electrostatic potential, HSE06's valence-band top lies 0.67 eV below r²SCAN's, and its conduction-band bottom 0.44 eV above r²SCAN's, whose gap is 2.55 eV with the supercell's settings. Unless it is said below, a deep level stays put while those edges move, so its depth changes by that edge's shift.", "The defect's levels aren't settled, since the perfect crystal itself gains by the distortion that the defect sets off.", "What follows is what came out all the same, and none of it is settled. Started from the distortion around one of the defect's states, the perfect supercell falls by 0.90 eV in PBEsol, and each state's energy may hold a gain of that kind. As the Fermi level rises through the gap, the defect's charge goes from +4 to 0, then −4. (+4/0) lies 1.03 eV above the valence-band top and 2.64 eV below the conduction-band bottom. It takes more than one electron at once (negative U), and there the charge +3 lies 0.10 eV higher, +2 lies 0.25 eV higher and +1 lies 0.03 eV higher. (0/−4) lies 1.18 eV above the valence-band top and 2.48 eV below the conduction-band bottom. It takes more than one electron at once (negative U), and there the charge −1 lies 0.46 eV higher, −2 lies 0.69 eV higher and −3 lies 0.45 eV higher with its hole self-trapped (and its self-interaction taken out).", "At a charge of −4, its 6 nearest O (at first 1.95 Å away) move about 0.2 Å outwards. At a charge of 0, one O atom nearby moves 1.8 Å, and then has 2 O at 1.45 Å. At a charge of +4, with two unpaired electrons and 75% of the atoms' spin on three O, one O atom nearby moves 1.4 Å, and then has 2 O at 1.37 to 1.44 Å, while 2 other O atoms move 0.9 to 1.3 Å, and 5 atoms have between them formed 3 O–O bonds of 1.30 to 1.44 Å.", "At a charge of −2 it can rearrange, but the best such structure that was found misses being stable by 0.69 eV where it comes nearest: its 6 nearest O (at first 1.95 Å away) move by up to 0.3 Å outwards and 0.3 Å inwards, and two O have formed a bond of 1.49 Å.", "Formation energy, not settled: 2.24 eV with the Fermi level in mid-gap (0.75 eV at the valence-band top and −5.08 eV at the conduction-band bottom), under the conditions of growth that favour the defect most, with a chemical potential, counted from the element at 0 K, of −8.45 eV for Ti, in equilibrium with O₂ gas at 1000 K and 1 bar and solid Ca₂TiO₄ (structure by analogy). Under the conditions that favour it least, it costs 7.88 eV more. Where the energy is below zero, the defect would form until it had moved the Fermi level.", "At a charge of 0 the defect can capture an electron from the conduction-band bottom, which frees 2.02 eV. Its luminescence isn't settled, since with the atoms held the charge of −1 didn't stay on the defect, so these numbers are only for information. The atoms then move, by 5.8 amu^½ Å in mass-weighted distance, and give 2.16 eV to phonons, which is more than that, so it gives off no light. Of that relaxation, 0.22 eV is the correction for the cell's size, mostly for the ions' polarisation beyond it. The motion and its forces are only those within the cell. By the forces that set off that motion, the phonons' mean energy is 11 meV, and so the Huang–Rhys factor is 201. The two states' parabolas cross 0.00 eV up, which is the classical barrier to capture without light. Any error in HSE06's gap passes into these energies. This capture is at the level (0/−1), 1.64 eV above the valence-band top and 2.02 eV below the conduction-band bottom. That isn't among the levels above, since the state at a charge of −1 misses being stable by 0.46 eV where it comes nearest. In that state, with one unpaired electron and 88% of the atoms' spin on two O, one O atom nearby moves 1.4 Å, and then has 1 O at 1.34 Å.", "At a charge of −2, −3 and −4 at least one starting structure didn't settle, or rearranged the whole cell, and is left out. At a charge of −2 or above, the vacancy's holes can bond the anions around it in many ways. So further starting structures brought those anions together, or moved one towards the empty site. The most promising new structures, if any, were also relaxed in r²SCAN, and count where it finds them clearly lower. A still lower one isn't ruled out.", "The remaining notes are on the crystal's structure and ground state.", "The crystal lies 12 meV per atom above another structure of this formula, a measured one (COD 1567488) in space group Pnma."], "on_the_method": {"known_error": "This sort of defect wasn't checked systematically, but donors' levels deeper than 0.1 eV were 0.4 eV from measured ones on average, and anion vacancies' 0.6 eV; formation energies were 0.5 eV off for Schottky and Frenkel pairs, nearly all in halides, and a like calculation of neutral oxygen vacancies was 0.8 eV off."}}, "run_times": {"this_property": ["Our DFT code, r²SCAN single point (20 atoms, 36 k-points): 6 s on 4 vCPUs (AMD EPYC).", "Our DFT code, HSE06 single point with band energies (20 atoms, 45 k-points, bands at 2 k-points): 57 s on 16 vCPUs (AMD EPYC).", "Our DFT code, r²SCAN single point with band energies (20 atoms, 108 k-points, bands at 4 k-points): 12 s on 4 vCPUs (AMD EPYC).", "Our DFT code, r²SCAN DFPT Γ-point phonons, permittivity and Born charges with their ground state (20 atoms, 72 k-points, further k-points of its own for the field's response): 50 s on 16 vCPUs (AMD EPYC).", "pydefect, finite-size charge corrections, 77 runs: 2 to 4 s each on 4 vCPUs, summing to 3.1 min.", "Its runs, timed or not, include those on the perfect crystal, and any on an element, but not those behind its hull of competing phases."]}}